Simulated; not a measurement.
{"formula": "Hf2CrSi2", "space_group": "C2/m", "property": "relaxed structure and formation energy", "method": {"name": "r²SCAN", "program": "dft", "known_error": "On magnetic metals in our tests, it missed measured formation enthalpies by 0.08 eV per atom and volumes by 2% on average. Its competing phases and elements may have used any of our builds. Put on one zero, their energies agreed within 0.13 meV per atom in nine of ten, but about one magnetic run in fifty ended in another state."}, "notes": ["A learned potential took the relaxation's first steps, and DFT finished it. No distortion of lower symmetry was looked for, except any that an order of spins or orbitals brings, so the crystal may be unstable against one.", "In our tests the cohesive energies of 22 transition metals missed by 0.4 eV per atom on average, and a compound carries its elements' errors in proportion.", "The states at the Fermi level are averaged over about 0.1 eV.", "A label such as Hf1 counts that element's sites, in the structure's order.", "The formation energy is relative to hcp Hf, antiferromagnetic bcc Cr and diamond Si.", "Our list of phases has no other structure of this formula, so none was compared.", "r²SCAN puts the magnetic metals Cr, Fe and Co too low in energy beside many of their compounds, so one that has been made can seem unstable, most of all where that element is among its competing phases. In our tests, the formation energies of CoSb, Co₂P, Zr₂Co, HfCo₂, FeGe, FeSi and Cr₃Si lay about 0.1 to 0.2 eV per atom above measured ones, but those of Pt's alloys with Cr or Fe (CrPt₃, FePt, FePt₃ and Fe₃Pt) lay about as far below.", "r²SCAN can give a metal moments that are too large, or that the real one lacks, and can choose the wrong order."], "structure": {"cell": {"a": 10.159, "b": 3.872, "c": 9.459, "beta": 118.01}, "sites": [["Hf", "4i", 0.0109, 0, 0.1803], ["Hf", "4i", 0.1912, 0, 0.6066], ["Cr", "4i", 0.2788, 0, 0.1319], ["Si", "4i", 0.3678, 0, 0.9346], ["Si", "4i", 0.4824, 0, 0.617]], "relaxed_in": "r²SCAN", "before_relaxation": {"source": "a calculated one from the Alexandria database", "space_group": "C2/m", "cell": {"a": 10.192, "b": 3.796, "c": 9.558, "beta": 118.17}, "sites": [["Hf", "4i", 0.0075, 0, 0.1783], ["Hf", "4i", 0.1925, 0, 0.6086], ["Cr", "4i", 0.2824, 0, 0.132], ["Si", "4i", 0.3656, 0, 0.9356], ["Si", "4i", 0.4846, 0, 0.6183]]}}, "values": {"formation_energy_eV_per_atom": -0.658, "energy_above_hull_meV_per_atom": 50, "cohesive_energy_eV_per_atom": 5.77, "band_gap_eV": 0.0, "states_at_fermi_level_per_eV_per_atom": 0.4, "unenhanced_sommerfeld_coefficient_mJ_per_K2_per_mol_of_atoms": 0.95, "density_g_per_cm3": 9.4, "volume_Å3_per_atom": 16.43, "magnetic_order": "antiferromagnetic", "kind_of_order_is_decided_in_this_method": true, "net_moment_μB_per_formula_unit": 0.0, "formation_energy_with_spin_orbit_eV_per_atom": -0.659, "band_gap_with_spin_orbit_eV": 0.0, "states_at_fermi_level_with_spin_orbit_per_eV_per_atom": 0.41, "dimensions_of_bonding": 3, "is_polar": false, "nearest_neighbours_Å": {"Cr–Si": 2.34, "Si–Si": 2.37, "Hf–Si": 2.7}, "neighbours": {"Hf1": "6 Si (2 at 2.70, 2 at 2.78 and 2 at 2.84 Å), 4 Cr (2 at 2.92, 1 at 2.96 and 1 at 3.04 Å) and 5 Hf at 3.31 to 3.56 Å [1 more Si at 3.47 Å]", "Hf2": "6 Si (1 at 2.76, 2 at 2.80 and 3 at 2.91 Å), 2 Cr at 3.04 Å and 7 Hf at 3.35 to 3.56 Å", "Cr": "4 Si (2 at 2.34, 1 at 2.43 and 1 at 2.47 Å), 6 Hf (2 at 2.92, 1 at 2.96 and 3 at 3.04 Å) and 2 Cr at 2.99 Å", "Si1": "3 Cr (2 at 2.34 and 1 at 2.43 Å), 1 Si at 2.37 Å and 5 Hf (1 at 2.76, 2 at 2.78 and 2 at 2.84 Å)", "Si2": "1 Si at 2.40 Å, 1 Cr at 2.47 Å and 7 Hf (2 at 2.70, 2 at 2.80 and 3 at 2.91 Å)"}, "lowest_mixture_of_other_formulas": [{"formula": "HfCrSi", "space_group": "P4/nmm", "share_of_atoms": 0.6, "formation_energy_eV_per_atom": -0.609, "structure_is_by_analogy": true}, {"formula": "HfSi", "space_group": "Pnma", "share_of_atoms": 0.4, "formation_energy_eV_per_atom": -0.857, "structure_is_from": "the Materials Project"}], "energy_above_that_mixture_meV_per_atom": 50}, "notes_on_the_results": {"notes": ["The values with spin–orbit coupling rest on a further run, with no atom moved and the spins started along c. All the others leave it out. The coupling's change in the states at the Fermi level is only rough, above all near a band's edge, since its tetrahedra aren't corrected for the bands' curvature.", "The hull is built from a list of measured and predicted phases of these elements, in the same method. Most of those were relaxed by a learned potential and then loosely by DFT, which in a few left the potential's cell as it was. Where a further search of such a phase's structure and magnetic order ended lower and lowers the hull, that result counts."]}, "run_times": {"relaxation_and_ground_state": ["The learned potential PET-OMat, first guess at the structure, which DFT may not use (10 atoms): 10 s on 4 vCPUs (AMD EPYC).", "r²SCAN single point, 3 runs (10 atoms): from 18 s (72 k-points, spin-polarised) to 30 s (288 k-points, light settings) on 4 vCPUs (Intel Xeon), summing to 71 s.", "r²SCAN single point, 26 runs (spin-polarised): from 16 s (10 atoms, 288 k-points, light settings) to 98 s (20 atoms, 200 k-points, light settings) on 16 vCPUs, summing to 15 min.", "r²SCAN relaxation, 4 runs (spin-polarised): from 28 s (10 atoms, 288 k-points, 5 steps) to 77 s (20 atoms, 150 k-points, 6 steps) on 16 vCPUs, summing to 2.9 min.", "r²SCAN single point with band energies (10 atoms, 675 k-points, bands at 432 k-points, spin-polarised): 2.5 min on 16 vCPUs (Intel Xeon).", "r²SCAN single point with density of states (10 atoms, 135 k-points, 1,080-point k-mesh for the density of states, spin-polarised): 57 s on 16 vCPUs (Intel Xeon).", "r²SCAN+SOC single point with density of states (10 atoms, 135 k-points, 1,080-point k-mesh for the density of states): 3.7 min on 16 vCPUs (Intel Xeon).", "Together these used 6.8 vCPU-hours."]}}